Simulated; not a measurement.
{"material": "amorphous SiO₂/largely crystalline HfO₂ with an oxide layer of Th", "family": "dipole layers between amorphous silica and largely crystalline hafnia", "design": {"dopant": "Th", "codopant": null, "share": 50}, "added_cations_1e14_per_cm2": {"Th": 7.26}, "method": "Learned potentials made this structure. NEP89 quenched the two films, and PET-MAD relaxed them, and then, with every mass set to 25 u, melted the middle of the stack at 5000 K, held it at 3200 K for 4.5 ps, cooled it to 1400 K in 9 ps and then to 100 K, and relaxed it. r²SCAN at 500 eV (PAW, Γ point, dipole correction) then relaxed it for up to 12 steps, towards 0.12 eV/Å. Atoms tagged 0 stayed where the potentials put them, and those tagged 2 moved as one body. The undoped stacks' and crystalline oxides' values were calculated beforehand in the DFT code, with the same PAW files. A threshold shift is the vacuum step of a blank, which is the same stack with a layer of HfO₂, less this stack's.", "check_against_measurements": "This method missed its check: for six elements, differences between mean shifts were 0.32 V off, where 0.25 was allowed and predicting no change gives 0.44. That supports a large change's direction, and not its size. The other quantities are unchecked. No measured shift was compared for Th.", "limits": "There is no silicon channel, gate metal or fixed charge, and the layer was put at the interface by hand. The potentials have no explicit long-range electrostatics. PET-MAD's energies favour large dipoles more than r²SCAN's do, so it probably exaggerates differences between layers. The slab's free faces can set its gap. The melt's height is fixed by an assumed volume for each oxide, which the added thickness mostly repeats.", "note": "This is one small glass. Its step scatters from glass to glass by 0.6 to 1.2 V, depending on the layer, so only the mean of many is a prediction. A state's shares are as the DFT code divides it among the atoms, and another division would give other shares.", "zero_of_the_shifts": "The blank only adds HfO₂ to HfO₂, which should shift nothing, yet its vacuum step lies 0.26 ± 0.05 V from that of the stack with no layer, for an unknown cause. So the zero of these shifts is unsure by about that much, and those from the blank were mostly more negative than the measured ones.", "threshold_shift_of_all_cells_V": {"mean": -0.469, "standard_error": 0.066, "cells": 127, "mean_from_the_stack_with_no_layer": -0.197}, "r2SCAN": {"vacuum_step_hafnia_less_silica_eV": -1.44, "slab_gap_eV": 4.357, "highest_filled_state_shares": {"O": 0.87, "Si": 0.01, "Hf": 0.01, "Th": 0.11}, "lowest_empty_state_shares": {"O": 0.41, "Si": 0.0, "Hf": 0.56, "Th": 0.03}, "threshold_shift_V": -0.455, "largest_force_left_eV_per_angstrom": 0.078, "dopants": {"Th": {"effective_coordination_number": 5.73, "oxygen_bond_angstrom": 2.335, "share_of_its_oxygens_on_Si": 0.41, "share_of_its_oxygens_on_Hf": 0.5}}, "Si_O_Si_bridges": 42, "oxygens_on_one_Si": 12, "O_O_bonds": 0}, "structure_from_the_learned_potentials": {"cell_angstrom": [10.5, 10.5, 30.0], "elements": "O O O O Si Si O Si Si Si Si O O Si O O O O Si O O O Si O O O Si Si O Si Si Si Si O O O O Si O O O Si O Si O O O O Si O O O O O O Si Si O Si O O O O O Si O O O O Si O O Hf O O O O O O O O O O O O O O Hf O Hf O Hf O O Hf O O O O O Hf Hf O Hf O O O O O Hf O Hf Hf Hf O Hf O Hf O Hf O O O O O O Hf Hf Hf O Hf O O O Hf Hf Hf O O O O Hf Hf O Th O O O O Th Th O O O O O Th O O O Th Th O Th O Th O O", "tags": "111001101011111101001001001001000101011101111011100000110100111010100101112111121122211222112212121121212222222112221212121211122212112121121112111111111111111111111111", "positions_angstrom": [[1.846, 4.254, 11.519], [2.748, 8.535, 11.498], [7.158, 6.576, 16.074], [1.158, 9.436, 7.425], [10.282, 9.322, 8.232], [8.06, 6.442, 11.831], [1.544, 1.052, 13.106], [3.871, 9.848, 6.74], [2.891, 3.979, 12.813], [7.702, 5.45, 6.691], [3.87, 0.198, 9.624], [4.533, 6.863, 10.971], [1.136, 6.564, 10.772], [8.694, 6.086, 15.832], [3.92, 0.193, 13.234], [8.521, 2.267, 12.595], [6.388, 6.367, 6.492], [3.596, 2.579, 12.333], [8.786, 3.986, 9.084], [4.925, 8.612, 6.57], [10.294, 4.486, 9.596], [4.45, 1.598, 9.061], [5.206, 7.167, 7.252], [6.494, 0.526, 12.95], [5.641, 7.363, 8.818], [8.546, 9.056, 5.652], [4.326, 8.419, 11.299], [4.771, 2.083, 7.548], [7.656, 3.997, 5.956], [1.251, 5.031, 10.194], [1.164, 9.407, 5.814], [3.706, 4.853, 8.148], [9.131, 0.048, 6.054], [4.905, 4.877, 9.278], [3.899, 6.18, 7.212], [7.941, 3.421, 10.353], [9.299, 10.493, 7.684], [7.984, 3.698, 11.966], [5.624, 9.32, 14.926], [5.219, 8.564, 12.652], [9.624, 7.906, 7.771], [9.66, 9.007, 11.259], [1.869, 6.994, 13.458], [8.138, 0.726, 12.978], [4.863, 9.665, 10.41], [0.422, 7.996, 5.405], [2.775, 0.631, 10.734], [8.784, 7.666, 11.059], [5.579, 6.193, 9.939], [3.931, 3.467, 7.316], [6.352, 2.299, 7.416], [4.395, 0.877, 6.504], [0.125, 0.099, 5.348], [2.744, 9.601, 5.555], [8.383, 0.723, 14.586], [2.917, 1.111, 12.283], [9.46, 7.758, 6.135], [0.343, 8.64, 12.273], [7.792, 2.586, 6.762], [8.871, 6.288, 5.915], [8.918, 5.058, 12.074], [6.705, 3.966, 12.936], [6.921, 5.95, 10.755], [8.246, 1.367, 5.772], [5.354, 9.979, 13.496], [8.867, 2.793, 7.973], [3.994, 5.111, 13.09], [2.251, 5.004, 8.846], [7.91, 5.144, 8.296], [1.537, 7.573, 12.002], [3.472, 9.816, 8.327], [10.312, 9.444, 9.837], [1.938, 2.393, 19.09], [3.152, 2.468, 20.8], [1.461, 9.481, 24.649], [5.874, 4.044, 18.791], [0.462, 5.893, 20.515], [9.185, 5.749, 17.393], [5.676, 9.51, 20.829], [6.704, 5.983, 24.652], [3.145, 9.49, 21.007], [7.85, 2.414, 17.094], [1.776, 7.731, 22.832], [9.519, 9.486, 24.6], [9.515, 5.99, 24.607], [8.509, 0.712, 19.068], [0.483, 2.458, 20.713], [5.556, 0.733, 24.221], [4.306, 4.24, 22.639], [8.148, 5.986, 23.13], [5.796, 8.034, 18.789], [4.559, 7.739, 20.501], [4.306, 0.733, 22.634], [7.032, 4.235, 22.836], [7.162, 9.518, 19.398], [7.03, 0.734, 22.836], [5.434, 4.437, 15.557], [4.262, 5.993, 24.597], [3.16, 7.81, 18.996], [0.67, 7.874, 18.906], [5.56, 4.235, 24.224], [4.547, 0.745, 20.551], [7.03, 7.735, 22.839], [4.545, 4.273, 20.434], [1.779, 0.733, 22.832], [9.558, 0.735, 22.646], [9.518, 2.484, 24.601], [6.705, 9.485, 24.652], [1.776, 4.237, 22.827], [2.894, 9.482, 23.116], [4.263, 9.486, 24.589], [9.864, 0.739, 20.584], [1.867, 9.477, 19.424], [0.313, 0.733, 24.227], [9.557, 4.237, 22.647], [5.556, 7.734, 24.225], [8.485, 3.983, 19.009], [0.314, 4.234, 24.228], [8.451, 7.946, 19.03], [0.311, 7.732, 24.23], [0.454, 9.492, 20.857], [1.46, 5.98, 24.65], [8.444, 9.501, 21.027], [1.461, 2.487, 24.643], [7.211, 9.716, 17.274], [5.674, 2.5, 20.787], [7.099, 2.444, 19.318], [2.896, 5.984, 23.119], [8.146, 9.485, 23.128], [4.263, 2.485, 24.588], [9.827, 4.176, 20.538], [6.704, 2.484, 24.648], [3.287, 0.524, 18.936], [2.286, 3.627, 14.349], [8.148, 2.484, 23.127], [9.782, 7.696, 20.512], [2.895, 2.486, 23.114], [5.916, 0.749, 18.941], [8.401, 2.451, 20.99], [9.558, 7.732, 22.646], [8.476, 5.972, 20.883], [1.911, 6.138, 19.125], [9.49, 3.692, 17.182], [4.305, 7.733, 22.636], [1.771, 1.113, 15.304], [8.811, 10.193, 11.963], [9.845, 7.0, 15.204], [2.54, 2.424, 17.085], [5.656, 6.011, 20.491], [3.299, 4.455, 16.293], [6.774, 2.815, 14.948], [2.881, 9.707, 16.114], [5.177, 1.505, 15.782], [0.715, 0.649, 18.861], [3.161, 6.011, 20.916], [3.139, 4.366, 18.888], [5.487, 6.416, 14.184], [3.729, 6.66, 15.557], [10.428, 2.103, 16.308], [7.427, 6.894, 13.219], [4.941, 10.136, 16.915], [9.074, 0.221, 16.702], [1.724, 5.947, 17.083], [1.493, 7.691, 15.521], [8.667, 4.453, 15.387], [7.147, 6.093, 18.656], [0.509, 3.872, 18.638], [0.342, 9.818, 15.725]]}, "structure_after_r2SCAN": {"cell_angstrom": [10.5, 10.5, 30.0], "elements": "O O O O Si Si O Si Si Si Si O O Si O O O O Si O O O Si O O O Si Si O Si Si Si Si O O O O Si O O O Si O Si O O O O Si O O O O O O Si Si O Si O O O O O Si O O O O Si O O Hf O O O O O O O O O O O O O O Hf O Hf O Hf O O Hf O O O O O Hf Hf O Hf O O O O O Hf O Hf Hf Hf O Hf O Hf O Hf O O O O O O Hf Hf Hf O Hf O O O Hf Hf Hf O O O O Hf Hf O Th O O O O Th Th O O O O O Th O O O Th Th O Th O Th O O", "tags": "111001101011111101001001001001000101011101111011100000110100111010100101112111121122211222112212121121212222222112221212121211122212112121121112111111111111111111111111", "positions_angstrom": [[1.778, 4.237, 11.479], [2.567, 8.599, 11.417], [7.002, 6.646, 15.971], [1.158, 9.436, 7.425], [10.282, 9.322, 8.232], [7.956, 6.463, 11.839], [1.388, 1.098, 12.947], [3.871, 9.848, 6.74], [2.812, 3.964, 12.756], [7.702, 5.45, 6.691], [3.815, 0.227, 9.601], [4.261, 6.86, 10.799], [1.054, 6.557, 10.728], [8.53, 6.132, 15.681], [3.752, 0.146, 13.086], [8.352, 2.255, 12.544], [6.388, 6.367, 6.492], [3.533, 2.564, 12.28], [8.786, 3.986, 9.084], [4.925, 8.612, 6.57], [10.281, 4.465, 9.579], [4.45, 1.598, 9.061], [5.206, 7.167, 7.252], [6.323, 0.479, 12.757], [5.641, 7.363, 8.818], [8.546, 9.056, 5.652], [4.134, 8.405, 11.201], [4.771, 2.083, 7.548], [7.656, 3.997, 5.956], [1.222, 5.031, 10.159], [1.164, 9.407, 5.814], [3.706, 4.853, 8.148], [9.131, 0.048, 6.054], [4.904, 4.855, 9.264], [3.899, 6.18, 7.212], [7.881, 3.436, 10.31], [9.299, 10.493, 7.684], [7.873, 3.714, 11.913], [5.453, 9.316, 14.768], [5.053, 8.482, 12.546], [9.624, 7.906, 7.771], [9.55, 8.977, 11.216], [1.827, 7.004, 13.391], [7.966, 0.7, 12.856], [4.757, 9.685, 10.425], [0.422, 7.996, 5.405], [2.647, 0.685, 10.616], [8.65, 7.656, 10.989], [5.466, 6.208, 9.939], [3.931, 3.467, 7.316], [6.352, 2.299, 7.416], [4.395, 0.877, 6.504], [0.125, 0.099, 5.348], [2.744, 9.601, 5.555], [8.143, 0.652, 14.463], [2.781, 1.131, 12.168], [9.46, 7.758, 6.135], [0.179, 8.57, 12.28], [7.792, 2.586, 6.762], [8.871, 6.288, 5.915], [8.81, 5.067, 12.038], [6.56, 3.971, 12.823], [6.73, 5.987, 10.861], [8.246, 1.367, 5.772], [5.189, 9.939, 13.324], [8.867, 2.793, 7.973], [3.9, 5.098, 13.056], [2.251, 5.004, 8.846], [7.91, 5.144, 8.296], [1.419, 7.572, 11.953], [3.472, 9.816, 8.327], [10.283, 9.419, 9.837], [1.668, 2.408, 18.891], [2.892, 2.475, 20.591], [1.202, 9.49, 24.413], [5.593, 4.06, 18.548], [0.188, 5.911, 20.292], [8.994, 5.769, 17.242], [5.413, 9.524, 20.62], [6.445, 5.992, 24.416], [2.879, 9.487, 20.771], [7.603, 2.41, 16.882], [1.517, 7.74, 22.596], [9.26, 9.495, 24.363], [9.256, 5.999, 24.37], [8.244, 0.725, 18.869], [0.217, 2.466, 20.504], [5.297, 0.742, 23.984], [4.047, 4.249, 22.403], [7.889, 5.995, 22.894], [5.539, 8.047, 18.578], [4.288, 7.756, 20.261], [4.047, 0.742, 22.398], [6.772, 4.244, 22.6], [6.905, 9.526, 19.196], [6.771, 0.743, 22.6], [5.331, 4.475, 15.466], [4.003, 6.002, 24.361], [2.896, 7.811, 18.749], [0.411, 7.884, 18.645], [5.301, 4.244, 23.988], [4.288, 0.763, 20.324], [6.771, 7.744, 22.602], [4.294, 4.286, 20.212], [1.52, 0.742, 22.596], [9.299, 0.744, 22.41], [9.259, 2.493, 24.365], [6.446, 9.494, 24.416], [1.517, 4.246, 22.59], [2.635, 9.491, 22.88], [4.004, 9.495, 24.353], [9.612, 0.749, 20.361], [1.615, 9.486, 19.179], [0.054, 0.742, 23.991], [9.298, 4.246, 22.411], [5.296, 7.743, 23.988], [8.21, 3.996, 18.778], [0.055, 4.242, 23.991], [8.2, 7.969, 18.809], [0.052, 7.741, 23.994], [0.201, 9.492, 20.61], [1.201, 5.988, 24.414], [8.192, 9.512, 20.809], [1.202, 2.496, 24.407], [6.965, 9.741, 17.08], [5.418, 2.52, 20.562], [6.834, 2.46, 19.081], [2.637, 5.993, 22.882], [7.887, 9.494, 22.892], [4.004, 2.494, 24.352], [9.553, 4.189, 20.303], [6.445, 2.493, 24.412], [3.025, 0.528, 18.723], [2.162, 3.584, 14.255], [7.889, 2.493, 22.89], [9.53, 7.708, 20.275], [2.636, 2.495, 22.878], [5.653, 0.764, 18.734], [8.136, 2.471, 20.759], [9.299, 7.74, 22.41], [8.209, 5.983, 20.646], [1.634, 6.135, 18.908], [9.252, 3.702, 16.966], [4.046, 7.742, 22.4], [1.579, 1.16, 15.157], [8.694, 10.189, 11.864], [9.695, 7.045, 15.085], [2.276, 2.462, 16.922], [5.387, 6.026, 20.255], [3.187, 4.467, 16.195], [6.514, 2.779, 14.774], [2.669, 9.697, 15.977], [4.842, 1.533, 15.594], [0.442, 0.659, 18.629], [2.89, 6.032, 20.692], [2.879, 4.374, 18.697], [5.362, 6.489, 14.14], [3.643, 6.678, 15.572], [10.178, 2.109, 16.105], [7.385, 6.935, 13.245], [4.715, 10.12, 16.738], [8.881, 0.194, 16.557], [1.502, 5.896, 16.879], [1.33, 7.726, 15.439], [8.466, 4.51, 15.207], [6.902, 6.098, 18.438], [0.246, 3.894, 18.448], [0.164, 9.837, 15.593]]}, "run_times": ["melt and quench of 2 cells with the learned potential PET-MAD, 64 runs (168 atoms): 2,776 to 5,001 s each on 4 vCPUs (AMD EPYC, Intel Xeon).", "r²SCAN relaxation, 127 runs (168 atoms): 162 to 802 s each on 16 vCPUs (AMD EPYC, Intel Xeon).", "HSE06 single point, 4 runs (168 atoms): 509 to 933 s each on 16 vCPUs (AMD EPYC, Intel Xeon)."]}